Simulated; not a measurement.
{"formula": "GeSeS", "space_group": "P2_1/c", "property": "point defect", "of": {"defect": "Se on Ge's site"}, "method": {"name": "HSE06 supercell at one k-point, with the atoms held where r²SCAN+rVV10 left them after a search in PBEsol, and corrected for its size", "program": "VASP 6.6.1, with our DFT code for the band gap and the permittivities, and pydefect 0.10.1 for the correction", "known_error": "This sort of defect wasn't checked systematically, but donors' levels deeper than 0.1 eV were 0.3 eV from measured ones on average, and anion vacancies' 0.5 eV."}, "notes": ["Charges from +2 to 0 were calculated, in a supercell of 48 atoms whose images lie 11.5 Å apart. There, at one mean-value k-point, away from Γ, VASP relaxed eleven defect structures with PBEsol, and then, with r²SCAN+rVV10, the best at each charge that the defect held. A relaxation stops, often at its first step in the second functional, once it is predicted to gain under 4 meV more in the first or 8 meV in the second, and that gain is counted. One that runs out of steps may have up to 50 meV left. The size correction (after Kumagai and Oba) uses a static permittivity of 5.7 to 8.2 by axis.", "Only the nearest neighbours are listed, so longer bonds may be left out.", "The remaining notes are on the crystal's structure and ground state.", "The gap in r²SCAN+rVV10 is typically 20 to 30% too narrow, by our tests."], "caution": "Some of these results are doubtful; see the notes after them.", "values": {"host_band_gap_eV": 2.61, "stable_charges": [2, 0], "further_charges_may_be_stable": true, "transition_levels": [{"charges": "+2/0", "above_valence_band_eV": 0.84, "below_conduction_band_eV": 1.78}]}, "structure": {"cell": {"a": 6.207, "b": 8.434, "c": 5.989, "beta": 99.86}, "sites": [["Ge", "4e", 0.1269, 0.1388, 0.1275], ["Se", "4e", 0.2529, 0.6076, 0.5073], ["S", "4e", 0.2533, 0.1385, 0.4985]], "relaxed_in": "r²SCAN+rVV10", "starting_structure": "a calculated one, made by putting other elements into a structure from the Materials Project or the Crystallography Open Database and relaxing it with the learned potential PET-OMat"}, "ground_state": {"method": "r²SCAN+rVV10", "program": "our DFT code", "energy_above_hull_meV_per_atom": 7, "magnetic_order": "none"}, "notes_on_the_results": {"notes": ["VASP then ran HSE06 on three of the defect's structures and on the perfect cell, with the atoms held. Those are the states that were stable in r²SCAN or might become so, and the hybrid hasn't tested any other charge. The valence-band top is the perfect cell's highest level, moved by r²SCAN's step from its k-point to the true top, and the gap of 2.6 eV is HSE06's by our DFT code.", "As the Fermi level rises through the gap, the defect's charge goes from +2 to 0. (+2/0) lies 0.84 eV above the valence-band top and 1.78 eV below the conduction-band bottom. It takes more than one electron at once (negative U), and there the charge +1 lies 0.29 eV higher. No negative state was found to be stable in the gap.", "Counting from the valence-band top, the study from r²SCAN+rVV10's energies, in the same gap, has (+2/0) at 0.70 eV.", "At a charge of +2, it has 2 S at 2.21 Å and 1 Se at 2.39 Å, where Ge had 2 S at 2.23 Å and 2 Se at 2.37 Å (of which 1 Se is now 3.49 Å away), and lies 0.5 Å off the site, and one Se atom has moved 1.4 Å away from the defect's site, and two Se have formed a bond of 2.36 Å. At a charge of 0, it has 2 S at 2.27 to 2.50 Å and 2 Se at 2.42 to 2.62 Å, where Ge had 2 S at 2.23 Å and 2 Se at 2.37 Å, and lies 0.6 Å off the site.", "No run was made at a negative charge, since the search stops where PBEsol shows no level of the defect's own for more electrons, so such a state isn't ruled out.", "HSE06 often makes so wide a gap too narrow, by a few tenths of an eV or, in the widest, by over 2 eV, so levels may lie further from one edge or both than is given, and one just inside the true gap may be missed."]}, "run_times": {"this_property": ["Our DFT code, r²SCAN single point, 2 runs (12 atoms): 9 s (36 k-points) and 17 s (126 k-points) on 4 vCPUs (AMD EPYC).", "Our DFT code, r²SCAN single point with band energies, 2 runs (12 atoms, 36 k-points): 8 s (bands at 56 k-points) and 12 s (bands at 95 k-points) on 16 vCPUs (AMD EPYC).", "Our DFT code, r²SCAN single point with band energies, 3 runs (12 atoms): from 13 s (36 k-points, bands at 30 k-points) to 17 s (60 k-points, bands at 4 k-points) on 4 vCPUs (AMD EPYC), summing to 46 s.", "Our DFT code, HSE06 single point with band energies (12 atoms, 45 k-points, bands at 6 k-points): 2.6 min on 16 vCPUs (AMD EPYC).", "Our DFT code, r²SCAN DFPT Γ-point phonons, permittivity and Born charges with their ground state (12 atoms, 60 k-points, further k-points of its own for the field's response): 53 s on 16 vCPUs (AMD EPYC).", "pydefect, finite-size charge corrections, 10 runs: 2 to 3 s each on 4 vCPUs (AMD EPYC), summing to 25 s.", "Its runs, timed or not, include those on the perfect crystal, and the semilocal search for the defect's structures."]}}